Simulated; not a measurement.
{"formula": "CaTiV(PO4)3", "space_group": "Cc", "property": "refractive index and optical absorption", "method": {"name": "r²SCAN+U by independent particles, moved to HSE06's gap, without excitons, local fields, phonons or spin–orbit coupling", "program": "dft", "known_error": "We have no test on magnets, and in our tests on 54 other crystals with direct gaps over 1.2 eV, it missed the refractive index measured below the gap by 3% on average."}, "notes": ["In a magnet one shift for all transitions is crude, and those within an ion's own shell, which colour many such crystals, are missing.", "The onsets share the error of HSE06's gap. In our tests on seven magnetic oxides of Ti or V, HSE06's gap was 0.9 to 2.2 eV wider than the measured one.", "Coordinates of k are in the reciprocal axes of the conventional cell.", "The remaining notes are on the crystal's structure and ground state.", "The crystal's structure is within 0.1 Å of space group R3c.", "In our tests on oxides, the gap in r²SCAN with a U missed measured ones by 0.5 eV on average, and was about as often too wide as too narrow.", "r²SCAN+U can choose the wrong magnetic order, or give one to a crystal that really has none.", "With a U, an order of the d orbitals can distort a crystal far more than it really does."], "caution": "The crystal's structure or ground state is in some doubt; see the notes after the results.", "values": {"refractive_index_at_long_wavelengths": 1.78, "electronic_permittivity": 3.16, "refractive_index_at_589_nm": 1.84, "refractive_index_at_589_nm_by_polarisation": {"along b": 1.8, "along a": 1.82, "perpendicular to the ab plane": 1.9}, "birefringence_at_long_wavelengths": 0.065, "birefringence_at_589_nm": 0.098, "abbe_number": null, "onset_of_direct_absorption_at_1_per_μm_eV": 2.66, "onset_above_band_gap_eV": 0.07, "onset_of_direct_absorption_at_10_per_μm_eV": 2.92, "direct_absorption_at_589_nm_per_μm": 0, "efficiency_of_an_ideal_solar_cell_0.5_μm_thick_by_direct_absorption_percent": 7.5}, "structure": {"cell": {"a": 14.826, "b": 8.589, "c": 8.78, "beta": 124.33}, "sites": [["Ca", "4a", 0, 0.2497, 0], ["Ti", "4a", 0.1497, 0.2501, 0.4466], ["V", "4a", 0.3581, 0.2494, 0.071], ["P", "4a", 0.1091, 0.1032, 0.7571], ["P", "4a", 0.2524, 0.4599, 0.2569], ["P", "4a", 0.3997, 0.1068, 0.7604], ["O", "4a", 0.0138, 0.1747, 0.755], ["O", "4a", 0.1008, 0.0763, 0.256], ["O", "4a", 0.1031, 0.1449, 0.5799], ["O", "4a", 0.166, 0.3583, 0.2564], ["O", "4a", 0.1869, 0.4379, 0.581], ["O", "4a", 0.2135, 0.159, 0.9293], ["O", "4a", 0.2923, 0.1668, 0.5848], ["O", "4a", 0.3185, 0.4448, 0.9296], ["O", "4a", 0.3316, 0.3513, 0.2485], ["O", "4a", 0.4077, 0.1463, 0.9353], ["O", "4a", 0.4102, 0.0695, 0.2564], ["O", "4a", 0.4921, 0.1859, 0.7567]], "relaxed_in": "r²SCAN+U (U = 1.4 eV on Ti and 1 eV on V)", "starting_structure": "a calculated one from the Materials Project"}, "ground_state": {"method": "r²SCAN+U", "program": "dft", "energy_above_hull_meV_per_atom": 0, "magnetic_order": "ferromagnetic", "kind_of_order_is_decided_in_this_method": false}, "notes_on_the_results": {"notes": ["Every transition is moved up by 1.25 eV, which makes the least direct gap 2.62 eV, as in HSE06. The band gap in HSE06 is 2.59 eV, and without phonons nothing is absorbed between the two.", "The transition across r²SCAN+U's least direct gap, at the zone-boundary point k = (1, 0, 0), is forbidden or nearly so: its Kane energy 2|p|²/m is under 0.01 eV. No transition at that point up to 3.0 eV higher has a mean Kane energy of 1 eV.", "The polarisations' onsets lie close together: their spread, from where one reaches 1 per μm to where all do, is 0.05 eV.", "Up to 10 eV, the mean ε₂, smoothed, has peaks of 1.2 at 2.9 eV, 3.0 at 5.3 eV, 1.7 at 6.9 eV and 2.0 at 8.2 eV.", "The mean index rises by 0.1006 from 656 to 486 nm, for an Abbe number of 8.4, which doesn't count, since the crystal absorbs at or near those wavelengths.", "Sunlight (AM1.5G) offers 5.2 mA/cm² above the band gap of 2.59 eV, of which a film 500 nm thick on a mirror, with no reflection at its front, absorbs 3.6. With only the radiative loss of a perfect absorber with that gap, a film's efficiency would be 7.5%.", "The remaining notes are on the crystal's structure and ground state.", "The crystal's relaxation began in space group R3c with 36 atoms in the primitive cell, and didn't keep that symmetry.", "The magnetic order is undecided, since the lowest states are too close to rank with confidence.", "The gap depends on the order: in r²SCAN+U and on the same k-points, another state, with opposed spins and no net moment, has a gap that is 0.05 eV wider."]}, "run_times": {"this_property": ["HSE06 single point with band energies (36 atoms, 16 k-points, bands at 4 k-points, spin-polarised): 3.1 min on 16 vCPUs (AMD EPYC).", "r²SCAN+U single point with independent-particle optics, 2 runs (36 atoms, 128 k-points, spin-polarised): 4.2 min (1 k-point for the optics, 76 empty bands) and 57 min (132 empty bands) on 16 vCPUs (AMD EPYC).", "Together these used 17 vCPU-hours."]}}